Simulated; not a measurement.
{"formula": "C18H22NiO14", "space_group": "P-1", "property": "band gap", "method": {"name": "HSE06, without phonons or spin–orbit coupling", "program": "dft", "known_error": "In our tests on 44 magnetic insulators of 3d metals, HSE06 missed the measured gap, mostly an edge of absorption, by 0.7 eV on average, and was usually too wide."}, "notes": ["Whether the gap is direct is judged in the zone of the magnetic cell, which is twice as large as the crystal's primitive cell and folds its bands.", "Excitations within a partly filled d shell can absorb light far below this gap.", "The remaining notes are on the crystal's structure and ground state.", "r²SCAN+rVV10 can choose the wrong magnetic order, or give one to a crystal that really has none."], "values": {"band_gap_eV": 3.91, "gap_type": "direct", "least_direct_gap_eV": 3.91}, "structure": {"cell": {"a": 4.856, "b": 5.507, "c": 18.181, "alpha": 98.91, "beta": 94.1, "gamma": 95.91}, "sites": [["Ni", "1a", 0, 0, 0], ["H", "2i", 0.0153, 0.6628, 0.7692], ["H", "2i", 0.1553, 0.6643, 0.8999], ["H", "2i", 0.1987, 0.6308, 0.5149], ["H", "2i", 0.2227, 0.352, 0.9545], ["H", "2i", 0.2729, 0.7781, 0.2499], ["H", "2i", 0.3736, 0.9018, 0.8999], ["H", "2i", 0.3667, 0.2997, 0.6835], ["H", "2i", 0.3643, 0.4056, 0.3343], ["H", "2i", 0.3744, 0.1236, 0.4275], ["H", "2i", 0.4486, 0.2863, 0.015], ["H", "2i", 0.4815, 0.606, 0.189], ["C", "2i", -0.0078, 0.2137, 0.2718], ["C", "2i", -0.0055, 0.7262, 0.432], ["C", "2i", 0.0016, 0.8972, 0.3767], ["C", "2i", 0.1754, 0.784, 0.1342], ["C", "2i", 0.2102, 0.1444, 0.6813], ["C", "2i", 0.2143, -0.0135, 0.7339], ["C", "2i", 0.2027, 0.2516, 0.3296], ["C", "2i", 0.2108, 0.0941, 0.3823], ["C", "2i", 0.3839, 0.7781, 0.1996], ["O", "2i", 0.0471, 0.3577, 0.8702], ["O", "2i", 0.2023, 0.4353, 0.5689], ["O", "2i", 0.2129, 0.7603, 0.4807], ["O", "2i", 0.2572, 0.8125, 0.931], ["O", "2i", 0.2402, 0.9291, 0.0894], ["O", "2i", 0.256, 0.3193, 0.0062], ["O", "2i", 0.4124, 0.0133, 0.7923]], "relaxed_in": "r²SCAN+rVV10", "starting_structure": "a measured one from the Crystallography Open Database"}, "ground_state": {"method": "r²SCAN+rVV10", "program": "dft", "energy_above_hull_meV_per_atom": 154, "band_gap_eV": 3.09, "magnetic_order": "antiferromagnetic"}, "notes_on_the_results": {"notes": ["The remaining notes are on the crystal's structure and ground state.", "Its volume ends 7% smaller than in the measured structure from which it began. The calculation leaves out thermal and zero-point expansion."]}, "run_times": {"this_property": ["HSE06 single point with band energies (110 atoms, 6 k-points, bands at 7 k-points, spin-polarised): 2.8 min on 32 vCPUs (Intel Xeon)."]}}